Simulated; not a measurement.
{"formula": "MgCoTi(PO4)3", "space_group": "R3c", "property": "relaxed structure and formation energy", "method": {"name": "r²SCAN+U (U = 2.3 eV on Co and 1.4 eV on Ti)", "program": "dft", "known_error": "On oxides and halides with a U in our tests, it missed measured formation enthalpies by 0.03 eV per atom and volumes by 1% on average. Its competing phases and elements may have used any of our builds. Put on one zero, their energies agreed within 0.13 meV per atom in nine of ten, but about one magnetic run in fifty ended in another state."}, "notes": ["A learned potential took the relaxation's first steps, and DFT finished it. No distortion of lower symmetry was looked for, except any that an order of spins or orbitals brings, so the crystal may be unstable against one.", "The hull is built from a list of measured and predicted phases of these elements, in the same method. Most of those were relaxed by a learned potential and then loosely by DFT, which in a few left the potential's cell as it was.", "The energies of the metals with a U, and of O₂, F₂ and Cl₂, each have a shift that is fitted to measured formation enthalpies.", "A label such as O1 counts that element's sites, in the structure's order.", "The formation energy is relative to hcp Mg, Co's fitted energy, Ti's fitted energy, black P (measured enthalpies usually start from red P or else from white P, which lies higher) and O₂'s fitted energy.", "Our list of phases has no other structure of this formula, so none was compared.", "The relaxed crystal is itself among the listed phases, one from the Materials Project.", "In our tests on oxides, the gap in r²SCAN with a U missed measured ones by 0.5 eV on average, and was about as often too wide as too narrow.", "r²SCAN+U can choose the wrong magnetic order, or give one to a crystal that really has none."], "caution": "Some of these results are doubtful; see the notes after them.", "structure": {"cell": {"a": 8.545, "c": 20.336}, "sites": [["Mg", "6a", 0, 0, -0.0002], ["Co", "6a", 0, 0, 0.1407], ["Ti", "6a", 0, 0, 0.3527], ["P", "18b", -0.0009, 0.2947, 0.2453], ["O", "18b", 0.0037, 0.191, 0.3068], ["O", "18b", 0.0191, 0.1822, 0.922], ["O", "18b", 0.1426, 0.4636, 0.8504], ["O", "18b", 0.1661, 0.4826, 0.2384]], "relaxed_in": "r²SCAN+U (U = 2.3 eV on Co and 1.4 eV on Ti)", "before_relaxation": {"source": "a calculated one from the Materials Project", "space_group": "R3c", "cell": {"a": 8.634, "c": 20.588}, "sites": [["Mg", "6a", 0, 0, 0], ["Co", "6a", 0, 0, 0.1422], ["Ti", "6a", 0, 0, 0.3522], ["P", "18b", 0.0008, 0.2953, 0.2453], ["O", "18b", 0.0056, 0.1907, 0.3065], ["O", "18b", 0.0205, 0.1842, 0.9216], ["O", "18b", 0.1414, 0.4668, 0.8508], ["O", "18b", 0.1679, 0.4827, 0.2388]]}}, "values": {"formation_energy_eV_per_atom": -2.554, "energy_above_hull_meV_per_atom": 25, "band_gap_eV": 1.68, "gap_is_direct": true, "least_direct_gap_eV": 1.68, "density_g_per_cm3": 3.22, "volume_Å3_per_atom": 11.91, "magnetic_order": "antiferromagnetic", "kind_of_order_is_decided_in_this_method": false, "net_moment_μB_per_formula_unit": 0.0, "dimensions_of_bonding": 3, "is_polar": true, "nearest_neighbours_Å": {"P–O": 1.51, "Ti–O": 1.87, "Co–O": 1.9, "Mg–O": 2.1}, "neighbours": {"Mg": "6 O (3 at 2.10 and 3 at 2.17 Å)", "Co": "6 O (3 at 1.90 and 3 at 2.06 Å) [CoO₆ octahedron, angles 79 to 100°]", "Ti": "6 O (3 at 1.87 and 3 at 2.05 Å) [TiO₆ octahedron, angles 78 to 97°]", "P": "4 O at 1.51 to 1.55 Å", "O1": "1 P at 1.54 Å and 1 Ti at 1.87 Å (P–O–Ti 156°)", "O2": "1 P at 1.55 Å, 1 Ti at 2.05 Å and 1 Mg at 2.17 Å", "O3": "1 P at 1.51 Å and 1 Co at 1.90 Å (P–O–Co 151°)", "O4": "1 P at 1.53 Å, 1 Co at 2.06 Å and 1 Mg at 2.10 Å"}, "shortest_distances_of_other_pairs_Å": {"Mg–Co": 2.87, "Mg–Ti": 2.99}, "lowest_mixture_of_other_formulas": [{"formula": "TiP2O7", "space_group": "P2_1/c", "share_of_atoms": 0.556, "formation_energy_eV_per_atom": -2.761, "structure_is_by_analogy": true}, {"formula": "Mg2P2O7", "space_group": "P2_1/c", "share_of_atoms": 0.306, "formation_energy_eV_per_atom": -2.866, "structure_is_from": "the Materials Project"}, {"formula": "Co3O4", "space_group": "Fd-3m", "share_of_atoms": 0.13, "formation_energy_eV_per_atom": -1.309, "structure_is_from": "the Materials Project"}, {"formula": "O2", "share_of_atoms": 0.009}], "energy_above_that_mixture_meV_per_atom": 25}, "notes_on_the_results": {"notes": ["Through its 6 O, Mg shares faces with 1 Co and 1 Ti, and corners with 6 P. Through its 6 O, Co shares a face with 1 Mg, and corners with 6 P. Through its 6 O, Ti shares a face with 1 Mg, and corners with 6 P. Through its 4 O, P shares corners with 2 Mg, 2 Co and 2 Ti.", "Occupations of the d shells' natural orbitals, out of 1 for each spin, with U = 2.3 eV on Co and 1.4 eV on Ti: Co, majority 1.00 × 3, 0.99 × 2 and minority 1.00, 0.27 × 2, 0.15 × 2; Ti, 0.27 × 2, 0.17 × 2, 0.15 in both spins.", "The electrons with a U may settle in several states, and this is the lowest that a search found in this cell.", "The band gap is direct, at Γ. The conduction bands are as low at the zone-boundary point k = (0.5, 0, 0.5), to within 0.01 eV. Here k is in the reciprocal axes of the conventional cell."]}, "run_times": {"relaxation_and_ground_state": ["The learned potential PET-OMat, first guess at the structure, which DFT may not use (36 atoms): 14 s on 4 vCPUs (AMD EPYC).", "r²SCAN+U single point, 12 runs: from 11 s (36 atoms, 16 k-points, light settings) to 80 s (36 atoms, 16 k-points, spin-polarised, light settings) on 4 vCPUs, summing to 7.7 min.", "r²SCAN+U single point, 3 runs (spin-polarised): from 21 s (72 atoms, 8 k-points, light settings) to 50 s (72 atoms, 16 k-points, light settings) on 16 vCPUs, summing to 1.7 min.", "r²SCAN+U search for the lowest filling of the orbitals, 2 runs (36 atoms, 9 k-points, spin-polarised, light settings): 21 s to 6.6 min each on 4 vCPUs.", "r²SCAN+U relaxation, 2 runs (36 atoms, 3×3×3 k-mesh): 56 s (8 steps) and 59 s (spin-polarised, 6 steps) on 4 vCPUs.", "r²SCAN+U single point with band energies (36 atoms, 98 k-points, bands at 44 k-points, spin-polarised): 1.8 min on 4 vCPUs (AMD EPYC 9R45).", "r²SCAN+U single point with band energies (36 atoms, 98 k-points, bands at 26 k-points, spin-polarised): 37 s on 16 vCPUs (AMD EPYC).", "Together these used 1.9 vCPU-hours."]}}